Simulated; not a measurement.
{"formula": "Na2BaCoV2O8", "space_group": "P-3", "property": "band gap and magnetic moments under pressure", "method": {"name": "r²SCAN+U (U = 2.3 eV on Co and 1 eV on V), from cells of slightly less and more volume with the shape and atoms relaxed, at 0 K", "program": "dft", "known_error": "In our tests of r²SCAN on nine mostly stiff crystals without moments, the gap's dE/d ln V was on average 1.0 eV from the measured one and its dE/dP 7 meV per GPa, though a soft crystal's error per GPa can be many times that, and those tests say nothing of a magnet's slopes."}, "notes": ["The remaining notes are on the crystal's structure and ground state.", "In our tests on oxides, the gap in r²SCAN with a U missed measured ones by 0.5 eV on average, and was about as often too wide as too narrow.", "r²SCAN+U can choose the wrong magnetic order, or give one to a crystal that really has none.", "With a U, an order of the d orbitals can distort a crystal far more than it really does."], "caution": "The crystal's structure or ground state is in some doubt; see the notes after the results.", "structure": {"cell": {"a": 5.519, "c": 7.058}, "sites": [["Na", "2d", "1/3", "2/3", 0.3329], ["Ba", "1a", 0, 0, 0], ["Co", "1b", 0, 0, 0.5], ["V", "2d", "1/3", "2/3", 0.7634], ["O", "2d", "1/3", "2/3", 0.002], ["O", "6g", 0.1017, 0.3381, 0.6792]], "relaxed_in": "r²SCAN+U (U = 2.3 eV on Co and 1 eV on V)", "starting_structure": "a measured one from the Crystallography Open Database"}, "values": {"gap_slope_with_pressure_meV_per_GPa": -30.9, "gap_slope_with_log_volume_eV": 2.44, "least_direct_gap_slope_with_log_volume_eV": 2.38, "log_moment_slope_with_log_volume": -0.03, "hydrostatic_bulk_modulus_GPa": 79.1}, "ground_state": {"method": "r²SCAN+U", "program": "dft", "energy_above_hull_meV_per_atom": 0, "band_gap_eV": 2.8, "magnetic_order": "ferromagnetic", "kind_of_order_is_decided_in_this_method": false}, "notes_on_the_results": {"notes": ["With 2% less and more volume (steps of 0.02 in ln V), and the shape and atoms relaxed, in the same magnetic order, the pressure changes by +1.66 and −1.51 GPa, which is a bulk modulus of 79.1 GPa. Each 1% of volume changes a by 0.31% and c by 0.38%.", "The r²SCAN+U gap changes by −49 meV when squeezed and by +49 meV when stretched, so dE/d ln V is 2.44 eV and dE/dP is −30.9 meV per GPa.", "The least direct gap changes by −47 meV when squeezed and by +48 meV when stretched, so its dE/d ln V is 2.38 eV and its dE/dP is −30.0 meV per GPa.", "The integral of the spin density's size, which is 0.22 μB per atom, changes by +0.06% when squeezed and by −0.06% when stretched, so d ln m/d ln V is −0.03. The net moment doesn't change.", "The remaining notes are on the crystal's structure and ground state.", "The crystal's relaxation began in space group P-3m1 with 14 atoms in the primitive cell, and didn't keep that symmetry.", "The magnetic order is undecided, since the lowest states are too close to rank with confidence.", "The gap depends on the order: in r²SCAN+U and on the same k-points, another state, with opposed spins and no net moment, has a gap that is 0.06 eV wider."]}, "run_times": {"this_property": ["r²SCAN+U relaxation in a fixed cell, 9 runs (14 atoms, 245 k-points, spin-polarised): from 35 s (2 steps) to 2.3 min (5 steps) on 16 vCPUs, summing to 11 min.", "r²SCAN+U single point with band energies, 3 runs (14 atoms, 245 k-points, bands at 89 k-points, spin-polarised): 27 to 35 s each on 16 vCPUs (AMD EPYC), summing to 96 s.", "Together these used 3.3 vCPU-hours."]}}